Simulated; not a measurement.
{"material": "amorphous SiO₂/largely crystalline HfO₂ with an oxide layer of 50% Ra and 50% Zr", "family": "dipole layers between amorphous silica and largely crystalline hafnia", "design": {"dopant": "Zr", "codopant": "Ra", "share": 50}, "added_cations_1e14_per_cm2": {"Ra": 3.63, "Zr": 3.63}, "method": "Learned potentials made this structure. NEP89 quenched the two films, and PET-MAD relaxed them, and then, with every mass set to 25 u, melted the middle of the stack at 5000 K, held it at 3200 K for 4.5 ps, cooled it to 1400 K in 9 ps and then to 100 K, and relaxed it. r²SCAN at 500 eV (PAW, Γ point, dipole correction) then relaxed it for up to 12 steps, towards 0.12 eV/Å. Atoms tagged 0 stayed where the potentials put them, and those tagged 2 moved as one body. The undoped stacks' and crystalline oxides' values were calculated beforehand in the DFT code, with the same PAW files. A threshold shift is the vacuum step of a blank, which is the same stack with a layer of HfO₂, less this stack's.", "check_against_measurements": "This method missed its check: for six elements, differences between mean shifts were 0.32 V off, where 0.25 was allowed and predicting no change gives 0.44. That supports a large change's direction, and not its size. The other quantities are unchecked. No measured shift was compared for Ra. No measured shift was compared for Zr.", "limits": "There is no silicon channel, gate metal or fixed charge, and the layer was put at the interface by hand. The potentials have no explicit long-range electrostatics. PET-MAD's energies favour large dipoles more than r²SCAN's do, so it probably exaggerates differences between layers. The slab's free faces can set its gap. The melt's height is fixed by an assumed volume for each oxide, which the added thickness mostly repeats.", "note": "This is one small glass. Its step scatters from glass to glass by 0.6 to 1.2 V, depending on the layer, so only the mean of many is a prediction. A state's shares are as the DFT code divides it among the atoms, and another division would give other shares.", "zero_of_the_shifts": "The blank only adds HfO₂ to HfO₂, which should shift nothing, yet its vacuum step lies 0.26 ± 0.05 V from that of the stack with no layer, for an unknown cause. So the zero of these shifts is unsure by about that much, and those from the blank were mostly more negative than the measured ones.", "threshold_shift_of_all_cells_V": {"mean": -0.737, "standard_error": 0.071, "cells": 128, "mean_from_the_stack_with_no_layer": -0.472}, "r2SCAN": {"vacuum_step_hafnia_less_silica_eV": -0.254, "slab_gap_eV": 3.233, "highest_filled_state_shares": {"Si": 0.0, "O": 0.95, "Hf": 0.05, "Zr": 0.0, "Ra": 0.0}, "lowest_empty_state_shares": {"Si": 0.02, "O": 0.38, "Hf": 0.01, "Zr": 0.51, "Ra": 0.08}, "threshold_shift_V": -1.611, "largest_force_left_eV_per_angstrom": 0.462, "dopants": {"Ra": {"effective_coordination_number": 6.43, "oxygen_bond_angstrom": 2.834, "share_of_its_oxygens_on_Si": 0.3, "share_of_its_oxygens_on_Hf": 0.57}, "Zr": {"effective_coordination_number": 4.84, "oxygen_bond_angstrom": 2.062, "share_of_its_oxygens_on_Si": 0.33, "share_of_its_oxygens_on_Hf": 0.5}}, "Si_O_Si_bridges": 44, "oxygens_on_one_Si": 8, "O_O_bonds": 0}, "structure_from_the_learned_potentials": {"cell_angstrom": [10.5, 10.5, 30.0], "elements": "Si O O O O Si O Si O O O O O O O O Si O O O O Si Si O Si Si Si Si O O O O O O O O O Si O O O Si Si O O O Si O Si Si Si Si O O Si O O O O O O O Si Si O O Si Si O Si O O O O O O O Hf O O O O O O Hf Hf Hf Hf Hf Hf Hf O O Hf Hf Hf Hf Hf Hf Hf Hf Hf Hf O O O O O Hf O O O Hf O O Hf O O O O O O O O O O O O O Hf O O Hf O O O O O Hf O O O O O O Zr O Ra O O Ra Ra O O O O O Zr Ra Zr O O O Zr", "tags": "00000110011001011111111110001000100000011011111001110100100101001111111022111212111212111222212111111221221221112122111222122212221122221112211211111111111111111111", "positions_angstrom": [[9.438, 1.567, 7.525], [3.667, 6.087, 7.684], [10.252, 8.343, 5.904], [7.912, 2.169, 7.678], [0.241, 3.894, 8.806], [0.856, 7.045, 11.624], [3.039, 1.725, 13.402], [0.986, 3.529, 7.433], [6.335, 0.138, 7.439], [7.578, 3.995, 12.943], [5.844, 9.704, 10.094], [3.45, 8.221, 9.208], [4.907, 9.695, 5.548], [1.304, 1.6, 11.307], [9.073, 8.654, 8.404], [8.416, 6.317, 14.758], [9.904, 5.95, 14.229], [7.336, 0.729, 11.578], [1.028, 5.706, 10.694], [2.782, 10.049, 11.976], [2.345, 7.542, 12.118], [6.046, 8.157, 10.616], [8.815, 0.649, 12.174], [0.436, 6.155, 15.515], [10.281, 5.021, 9.875], [6.342, 1.71, 7.794], [2.511, 9.424, 8.618], [1.383, 8.343, 6.108], [10.445, 6.742, 12.925], [2.467, 2.821, 7.555], [5.47, 8.047, 7.488], [5.261, 2.635, 6.978], [9.808, 0.034, 11.067], [9.355, 0.16, 6.744], [1.267, 4.969, 6.758], [10.402, 2.577, 6.669], [9.43, 6.233, 9.144], [3.481, 10.419, 5.959], [10.253, 1.352, 8.919], [1.64, 10.224, 9.666], [5.516, 6.876, 9.727], [2.72, 5.62, 6.438], [4.577, 2.031, 12.983], [9.385, 4.27, 11.021], [6.038, 1.762, 9.395], [4.996, 8.19, 11.902], [1.973, 0.814, 12.566], [7.583, 8.795, 6.159], [6.082, 9.27, 6.624], [6.027, 0.727, 10.622], [3.511, 8.684, 12.502], [9.11, 7.731, 9.738], [2.229, 6.995, 5.674], [0.888, 0.528, 13.756], [9.071, 9.065, 6.815], [2.196, 9.582, 5.389], [8.904, 10.222, 13.527], [1.453, 8.596, 7.714], [3.56, 4.339, 5.771], [7.694, 7.918, 10.618], [3.37, 10.364, 7.6], [10.408, 8.027, 10.711], [4.518, 7.212, 8.497], [3.714, 2.834, 6.458], [9.3, 2.124, 12.595], [0.519, 8.651, 14.607], [10.253, 10.058, 14.455], [9.118, 3.724, 12.513], [2.062, 7.866, 17.079], [0.49, 0.707, 10.181], [4.848, 1.315, 11.578], [3.457, 1.497, 5.528], [0.291, 9.805, 22.584], [3.795, 2.031, 22.793], [0.221, 8.693, 18.805], [3.716, 3.408, 19.096], [5.529, 8.626, 20.904], [7.294, 0.559, 24.173], [3.968, 5.998, 18.695], [7.29, 9.805, 22.586], [7.318, 8.649, 19.028], [3.9, 8.587, 18.943], [3.684, 0.871, 18.946], [5.542, 6.966, 24.604], [7.309, 4.658, 20.416], [3.793, 0.558, 24.172], [5.445, 2.015, 19.238], [7.299, 10.099, 20.456], [2.119, 7.417, 19.13], [2.042, 8.396, 23.069], [9.043, 3.15, 23.089], [9.041, 4.524, 24.558], [2.043, 1.709, 24.608], [9.052, 7.412, 19.306], [5.542, 8.396, 23.069], [0.278, 10.092, 20.408], [2.089, 2.072, 19.567], [7.654, 5.966, 16.672], [5.604, 7.361, 19.165], [3.848, 4.846, 20.554], [3.822, 9.955, 20.5], [7.292, 5.816, 24.183], [3.792, 5.816, 24.183], [5.602, 5.931, 20.65], [9.042, 6.965, 24.604], [5.541, 9.77, 24.536], [9.017, 3.488, 20.786], [2.04, 4.524, 24.558], [5.543, 3.148, 23.09], [3.765, 8.92, 14.06], [9.037, 0.606, 20.335], [2.016, 3.458, 21.042], [0.292, 5.815, 24.182], [6.835, 0.712, 18.589], [3.79, 4.556, 22.604], [0.293, 0.559, 24.172], [5.526, 0.659, 20.774], [7.43, 6.096, 18.804], [9.099, 8.657, 20.926], [0.291, 4.557, 22.602], [5.542, 4.524, 24.557], [7.293, 4.558, 22.603], [2.045, 0.662, 20.966], [0.292, 2.034, 22.793], [9.045, 9.768, 24.537], [2.041, 6.965, 24.602], [5.562, 3.355, 20.96], [3.792, 7.279, 22.787], [0.291, 7.279, 22.785], [9.042, 8.395, 23.069], [0.711, 3.576, 18.859], [4.914, 2.357, 16.987], [2.044, 3.148, 23.089], [9.043, 1.708, 24.611], [7.292, 7.279, 22.786], [7.294, 2.034, 22.794], [0.346, 6.169, 18.671], [6.516, 3.72, 18.675], [0.265, 4.786, 20.467], [5.545, 1.708, 24.611], [2.043, 9.771, 24.537], [2.028, 8.636, 20.792], [9.088, 5.962, 20.679], [3.788, 9.804, 22.584], [0.675, 2.694, 16.29], [0.67, 4.464, 16.937], [9.848, 10.237, 16.032], [2.588, 0.957, 16.223], [8.846, 7.579, 17.126], [5.928, 7.277, 17.0], [6.753, 9.683, 16.363], [9.076, 2.002, 17.981], [5.693, 1.612, 14.123], [6.002, 4.826, 15.822], [2.103, 5.933, 20.555], [0.793, 0.809, 18.741], [9.039, 4.552, 16.921], [6.295, 3.556, 14.302], [3.543, 6.783, 15.244], [0.188, 8.178, 16.561], [4.739, 3.667, 13.114], [10.001, 4.392, 13.7], [2.806, 4.52, 16.547], [4.582, 4.244, 17.364]]}, "structure_after_r2SCAN": {"cell_angstrom": [10.5, 10.5, 30.0], "elements": "Si O O O O Si O Si O O O O O O O O Si O O O O Si Si O Si Si Si Si O O O O O O O O O Si O O O Si Si O O O Si O Si Si Si Si O O Si O O O O O O O Si Si O O Si Si O Si O O O O O O O Hf O O O O O O Hf Hf Hf Hf Hf Hf Hf O O Hf Hf Hf Hf Hf Hf Hf Hf Hf Hf O O O O O Hf O O O Hf O O Hf O O O O O O O O O O O O O Hf O O Hf O O O O O Hf O O O O O O Zr O Ra O O Ra Ra O O O O O Zr Ra Zr O O O Zr", "tags": "00000110011001011111111110001000100000011011111001110100100101001111111022111212111212111222212111111221221221112122111222122212221122221112211211111111111111111111", "positions_angstrom": [[9.438, 1.567, 7.525], [3.667, 6.087, 7.684], [10.252, 8.343, 5.904], [7.912, 2.169, 7.678], [0.241, 3.894, 8.806], [0.987, 7.03, 11.485], [3.093, 1.832, 13.266], [0.986, 3.529, 7.433], [6.335, 0.138, 7.439], [7.791, 3.719, 13.26], [5.883, 9.707, 10.08], [3.45, 8.221, 9.208], [4.907, 9.695, 5.548], [1.364, 1.61, 11.21], [9.073, 8.654, 8.404], [8.818, 6.269, 14.66], [10.268, 5.827, 14.118], [7.403, 0.669, 11.585], [1.128, 5.704, 10.529], [2.939, 10.108, 11.872], [2.46, 7.572, 11.944], [6.089, 8.163, 10.61], [8.895, 0.589, 12.166], [0.926, 6.031, 15.28], [10.28, 5.013, 9.89], [6.342, 1.71, 7.794], [2.511, 9.424, 8.618], [1.383, 8.343, 6.108], [10.642, 6.606, 12.769], [2.467, 2.821, 7.555], [5.47, 8.047, 7.488], [5.261, 2.635, 6.978], [9.851, -0.042, 11.034], [9.355, 0.16, 6.744], [1.267, 4.969, 6.758], [10.402, 2.577, 6.669], [9.43, 6.233, 9.144], [3.481, 10.419, 5.959], [10.253, 1.352, 8.919], [1.631, 10.2, 9.65], [5.531, 6.889, 9.715], [2.72, 5.62, 6.438], [4.675, 1.999, 12.966], [9.425, 4.289, 11.093], [6.097, 1.762, 9.388], [5.073, 8.19, 11.914], [2.086, 0.856, 12.459], [7.583, 8.795, 6.159], [6.082, 9.27, 6.624], [6.098, 0.727, 10.621], [3.56, 8.724, 12.452], [9.143, 7.729, 9.737], [2.229, 6.995, 5.674], [1.048, 0.462, 13.634], [9.071, 9.065, 6.815], [2.196, 9.582, 5.389], [9.035, 10.202, 13.548], [1.453, 8.596, 7.714], [3.56, 4.339, 5.771], [7.73, 7.911, 10.611], [3.37, 10.364, 7.6], [10.473, 8.017, 10.65], [4.518, 7.212, 8.497], [3.714, 2.834, 6.458], [9.473, 2.045, 12.464], [0.628, 8.523, 14.371], [10.472, 9.99, 14.369], [9.233, 3.632, 12.583], [2.62, 7.701, 16.819], [0.496, 0.693, 10.168], [4.926, 1.396, 11.505], [3.457, 1.497, 5.528], [0.92, 9.686, 22.385], [4.424, 1.912, 22.593], [0.835, 8.551, 18.602], [4.356, 3.306, 18.868], [6.142, 8.538, 20.717], [7.923, 0.44, 23.974], [4.539, 5.926, 18.581], [7.918, 9.685, 22.387], [7.934, 8.538, 18.859], [4.5, 8.493, 18.768], [4.337, 0.798, 18.697], [6.17, 6.846, 24.405], [7.933, 4.538, 20.227], [4.422, 0.438, 23.972], [6.076, 1.927, 19.08], [7.922, 10.006, 20.257], [2.726, 7.307, 18.903], [2.671, 8.277, 22.87], [9.672, 3.03, 22.889], [9.669, 4.404, 24.359], [2.672, 1.59, 24.409], [9.673, 7.285, 19.129], [6.171, 8.276, 22.869], [0.907, 9.966, 20.195], [2.702, 1.949, 19.322], [8.167, 5.8, 16.539], [6.219, 7.266, 19.012], [4.433, 4.734, 20.386], [4.434, 9.868, 20.296], [7.92, 5.696, 23.984], [4.42, 5.697, 23.983], [6.202, 5.806, 20.48], [9.67, 6.845, 24.405], [6.17, 9.651, 24.336], [9.635, 3.365, 20.6], [2.669, 4.404, 24.358], [6.172, 3.028, 22.89], [3.739, 8.89, 14.019], [9.666, 0.474, 20.136], [2.666, 3.331, 20.828], [0.92, 5.696, 23.982], [7.427, 0.608, 18.416], [4.419, 4.436, 22.404], [0.922, 0.44, 23.973], [6.136, 0.576, 20.605], [8.032, 5.987, 18.675], [9.736, 8.538, 20.734], [0.92, 4.438, 22.403], [6.171, 4.404, 24.358], [7.921, 4.438, 22.403], [2.686, 0.568, 20.752], [0.921, 1.915, 22.594], [9.674, 9.649, 24.338], [2.67, 6.846, 24.403], [6.178, 3.24, 20.771], [4.421, 7.16, 22.588], [0.92, 7.159, 22.586], [9.671, 8.275, 22.87], [1.33, 3.454, 18.669], [5.589, 2.491, 16.473], [2.673, 3.028, 22.889], [9.672, 1.588, 24.411], [7.921, 7.159, 22.587], [7.923, 1.914, 22.595], [0.945, 6.035, 18.498], [7.154, 3.599, 18.486], [0.884, 4.665, 20.267], [6.174, 1.589, 24.412], [2.672, 9.651, 24.338], [2.642, 8.53, 20.584], [9.714, 5.838, 20.507], [4.416, 9.685, 22.385], [1.393, 2.595, 16.102], [1.221, 4.344, 16.741], [10.238, 10.165, 15.966], [3.175, 0.62, 15.959], [9.429, 7.414, 16.976], [6.486, 7.135, 16.914], [7.401, 9.47, 16.272], [9.69, 1.861, 17.794], [5.629, 1.251, 14.047], [6.45, 4.817, 15.688], [2.698, 5.832, 20.371], [1.434, 0.647, 18.543], [9.608, 4.432, 16.734], [6.457, 3.111, 14.613], [4.022, 6.461, 14.688], [0.737, 8.017, 16.35], [4.998, 3.562, 13.323], [10.297, 4.257, 13.63], [3.342, 4.618, 16.431], [5.086, 4.332, 17.228]]}, "run_times": ["melt and quench of 2 cells with the learned potential PET-MAD, 64 runs (164 atoms): 1,951 to 5,797 s each on 4 vCPUs (AMD EPYC, Intel Xeon).", "r²SCAN relaxation, 128 runs (164 atoms): 260 to 1,866 s each on 16 vCPUs (AMD EPYC, Intel Xeon).", "HSE06 single point, 4 runs (164 atoms): 632 to 1,075 s each on 16 vCPUs (AMD EPYC, Intel Xeon)."]}